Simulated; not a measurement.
{"formula": "La6Cu2Al", "space_group": "Immm", "property": "Bader charges", "method": {"name": "r²SCAN, with Bader's analysis of the density", "program": "our DFT code", "known_error": "In our tests on over 100 crystals, our DFT code's and VASP's mean charges of an element differed by 0.01 e in the median, and by about 0.3 e at most, in perchlorates, where our DFT code's match a calculation with all the electrons."}, "notes": ["Sites are numbered by element in the order of the structure's list, and are given only where an element's atoms differ by 0.05 e or more.", "A Bader charge is not an oxidation state: in a salt it's usually smaller, and in an alloy it also counts how the atoms share the space.", "Our own script averages the atoms' charges, and gives any maximum of the density on a bond between two like atoms of a non-metal or metalloid to those atoms.", "Electrons between the atoms, as in an electride, count as an atom's unless the density has a maximum there."], "structure": {"cell": {"a": 9.611, "b": 10.575, "c": 10.69}, "sites": [["La", "8l", 0, 0.3123, 0.2392], ["La", "8m", 0.193, 0, 0.1691], ["La", "8n", 0.2827, 0.3236, 0], ["Cu", "4g", 0, 0.1689, 0], ["Cu", "4i", 0, 0, 0.3815], ["Al", "2b", 0, 0.5, 0.5], ["Al", "2d", 0.5, 0, 0.5]], "relaxed_in": "r²SCAN", "starting_structure": "a calculated one from the Alexandria database"}, "values": {"mean_charges_e": {"La": 0.76, "Cu": -1.39, "Al": -1.75}, "charges_of_unlike_sites_e": {"La1": 0.57, "La2": 0.84, "La3": 0.85, "Al1": -1.86, "Al2": -1.64}, "mean_basin_volumes_Å3": {"La": 30.5, "Cu": 25.4, "Al": 38.2}}, "ground_state": {"method": "r²SCAN", "program": "our DFT code", "energy_above_hull_meV_per_atom": 47, "magnetic_order": "none"}, "run_times": {"this_property": ["Our DFT code, r²SCAN single point with Bader charges (18 atoms, 192 k-points): 22 s on 16 vCPUs (AMD EPYC)."]}}